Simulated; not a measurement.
{"formula": "YCuSe2", "space_group": "Pnma", "property": "band gap", "method": {"name": "HSE06, without phonons or spin–orbit coupling, but for the values that name the coupling", "program": "dft", "known_error": "In our tests on 80 compounds of Cu or Ag, HSE06 missed the measured gap by 0.35 eV on average, and was usually too narrow."}, "notes": ["HSE06's band edges were sought on its k-mesh, at points where the ground state's bands lie at or near their edges, and where its own levels pointed to a narrower gap. So a place that symmetry doesn't fix is usually taken from those bands, and is only rough.", "Coordinates of k are in the reciprocal axes of the conventional cell."], "caution": "The crystal's structure or ground state is in some doubt; see the notes after the results.", "structure": {"cell": {"a": 14.009, "b": 4.103, "c": 6.534}, "sites": [["Y", "4c", 0.1318, 0.25, 0.0083], ["Cu", "4c", 0.4569, 0.25, 0.872], ["Se", "4c", 0.295, 0.25, 0.7476], ["Se", "4c", 0.4573, 0.25, 0.2513]], "relaxed_in": "r²SCAN", "starting_structure": "a calculated one from the Alexandria database"}, "values": {"band_gap_eV": 2.2, "gap_type": "indirect", "valence_top_at": "Γ", "conduction_bottom_at": "near k = (0, 0, 0.3)", "least_direct_gap_eV": 2.26, "least_direct_gap_at": "Γ", "band_gap_with_spin_orbit_eV": 2.15}, "ground_state": {"method": "r²SCAN", "program": "dft", "energy_above_hull_meV_per_atom": 13, "band_gap_eV": 1.58, "magnetic_order": "none"}, "notes_on_the_results": {"notes": ["At their nearest, the two edges' k-points lie 0.29 Å⁻¹ apart.", "The gap with spin–orbit coupling is HSE06's, less the 0.05 eV that the coupling takes from the gap in r²SCAN on this structure.", "The remaining notes are on the crystal's structure and ground state.", "Another structure of this formula, one built by analogy with a form of CuScSe₂, in space group C2/m, lies 10 meV per atom below the crystal."]}, "run_times": {"this_property": ["HSE06 single point with band energies (16 atoms, 24 k-points, bands at 7 k-points): 62 s on 16 vCPUs (Intel Xeon).", "r²SCAN+SOC single point with band energies (16 atoms, 24 k-points, with a search for the band edges over many further k-points): 40 s on 16 vCPUs (Intel Xeon).", "Together these used 27 vCPU-minutes.", "Of these, the runs added for a study of the band edges with spin–orbit coupling (methods run: r²SCAN+SOC) used 11 vCPU-minutes.", "A calculation may also rest on runs that weren't added for it."]}}